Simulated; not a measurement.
{"formula": "HgF", "space_group": "I4/mmm", "property": "band gap under pressure", "method": {"name": "r²SCAN+rVV10, from cells of slightly less and more volume with the shape and atoms relaxed, at 0 K", "program": "dft", "known_error": "In our tests of r²SCAN on nine mostly stiff crystals without moments, the gap's dE/d ln V was on average 1.0 eV from the measured one and its dE/dP 7 meV per GPa, though a soft crystal's error per GPa can be many times that."}, "notes": ["Its molecules, chains or layers are only weakly bound to one another, so the modulus, and any slope per GPa, is rough.", "The slopes leave out spin–orbit coupling, which can change them."], "caution": "Some of these results are doubtful; see the notes after them.", "values": {"gap_slope_with_pressure_meV_per_GPa": -155, "gap_slope_with_log_volume_eV": 6.78, "least_direct_gap_slope_with_log_volume_eV": 0.81, "hydrostatic_bulk_modulus_GPa": 43.7}, "structure": {"cell": {"a": 3.592, "c": 11.017}, "sites": [["Hg", "4e", 0, 0, 0.1148], ["F", "4e", 0, 0, 0.3105]], "relaxed_in": "r²SCAN+rVV10", "starting_structure": "a measured one from the Crystallography Open Database"}, "ground_state": {"method": "r²SCAN+rVV10", "program": "dft", "energy_above_hull_meV_per_atom": 0, "band_gap_eV": 1.55, "band_gap_with_spin_orbit_eV": 1.57, "magnetic_order": "none"}, "notes_on_the_results": {"notes": ["With 2% less and more volume (steps of 0.02 in ln V), and the shape and atoms relaxed, the pressure changes by +0.93 and −0.82 GPa, which is a bulk modulus of 43.7 GPa. Each 1% of volume changes a by 0.54% and c by −0.08%.", "The r²SCAN+rVV10 gap changes by −137 meV when squeezed and by +134 meV when stretched, so dE/d ln V is 6.78 eV and dE/dP is −155.4 meV per GPa.", "The least direct gap changes by −14 meV when squeezed and by +18 meV when stretched, so its dE/d ln V is 0.81 eV and its dE/dP is −18.6 meV per GPa.", "A slope of under 1 eV in the volume is within the method's error, so even its sign is unsure.", "The remaining notes are on the crystal's structure and ground state.", "In our tests on crystals of molecules, so narrow a gap in r²SCAN+rVV10 was typically 25 to 40% narrower than HSE06's, which may itself be too narrow."]}, "run_times": {"this_property": ["r²SCAN+rVV10 relaxation in a fixed cell, 5 runs (4 atoms, 512 k-points): from 7 s (1 step) to 12 s (4 steps) on 4 vCPUs (Intel Xeon), summing to 46 s.", "r²SCAN+rVV10 single point with band energies, 3 runs (4 atoms, 147 k-points, bands at 49 k-points): 4 to 5 s each on 4 vCPUs (Intel Xeon), summing to 14 s.", "Together these used 4.0 vCPU-minutes."]}}